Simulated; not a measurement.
{"formula": "WPt9Ga2", "space_group": "P4/mmm", "property": "relaxed structure and formation energy", "method": {"name": "r²SCAN", "program": "our DFT code", "known_error": "On alloys and other crystals with few anions or none in our tests, it missed measured formation enthalpies by 0.05 eV per atom and volumes by 1.5% on average. Its competing phases and elements may have used any of our builds. Put on one zero, their energies agreed within 0.13 meV per atom in nine of ten, but about one magnetic run in fifty ended in another state."}, "notes": ["A learned potential took the relaxation's first steps, and DFT finished it. No distortion of lower symmetry was looked for, except any that an order of spins or orbitals brings, so the crystal may be unstable against one.", "The values with spin–orbit coupling rest on a further run, with no atom moved. All the others leave it out. In our tests on six compounds, our DFT code and VASP differed by 0.01 eV per atom on average in the coupling's effect on the formation energy.", "The hull is built from a list of measured and predicted phases of these elements, in the same method. Most of those were relaxed by a learned potential and then loosely by DFT, which in a few left the potential's cell as it was.", "In our tests the cohesive energies of 22 transition metals missed by 0.4 eV per atom on average, and a compound carries its elements' errors in proportion.", "The states at the Fermi level are averaged over about 0.1 eV.", "A label such as Pt1 counts that element's sites, in the structure's order.", "The formation energy is relative to bcc W, fcc Pt and α-Ga.", "Our list of phases has no other structure of this formula, so none was compared."], "structure": {"cell": {"a": 3.925, "c": 11.771}, "sites": [["W", "1a", 0, 0, 0], ["Pt", "1c", 0.5, 0.5, 0], ["Pt", "2e", 0, 0.5, 0.5], ["Pt", "2h", 0.5, 0.5, 0.331], ["Pt", "4i", 0, 0.5, 0.1623], ["Ga", "2g", 0, 0, 0.3431]], "relaxed_in": "r²SCAN", "before_relaxation": {"source": "a guess, made by putting other elements into a structure that a learned potential had relaxed, and scaling its cell", "space_group": "P4/mmm", "cell": {"a": 3.954, "c": 11.831}, "sites": [["W", "1a", 0, 0, 0], ["Pt", "1c", 0.5, 0.5, 0], ["Pt", "2e", 0, 0.5, 0.5], ["Pt", "2h", 0.5, 0.5, 0.3323], ["Pt", "4i", 0, 0.5, 0.164], ["Ga", "2g", 0, 0, 0.343]]}}, "values": {"formation_energy_eV_per_atom": -0.399, "energy_above_hull_meV_per_atom": 22, "cohesive_energy_eV_per_atom": 5.8, "band_gap_eV": 0.0, "states_at_fermi_level_per_eV_per_atom": 0.48, "unenhanced_sommerfeld_coefficient_mJ_per_K2_per_mol_of_atoms": 1.13, "density_g_per_cm3": 19.04, "volume_Å3_per_atom": 15.11, "magnetic_order": "none", "formation_energy_with_spin_orbit_eV_per_atom": -0.372, "band_gap_with_spin_orbit_eV": 0.0, "states_at_fermi_level_with_spin_orbit_per_eV_per_atom": 0.46, "dimensions_of_bonding": 3, "is_polar": false, "nearest_neighbours_Å": {"Pt–Ga": 2.69, "Pt–Pt": 2.74, "W–Pt": 2.74}, "neighbours": {"W": "12 Pt (8 at 2.74 and 4 at 2.78 Å) [cuboctahedron]", "Pt1": "8 Pt at 2.74 Å and 4 W at 2.78 Å [cuboctahedron]", "Pt2": "4 Ga at 2.69 Å and 8 Pt (4 at 2.78 and 4 at 2.79 Å) [cuboctahedron]", "Pt3": "4 Ga at 2.78 Å and 8 Pt at 2.79 Å [cuboctahedron]", "Pt4": "2 W at 2.74 Å, 8 Pt (2 at 2.74, 4 at 2.78 and 2 at 2.79 Å) and 2 Ga at 2.89 Å [cuboctahedron]", "Ga": "12 Pt (4 at 2.69, 4 at 2.78 and 4 at 2.89 Å) [cuboctahedron]"}, "shortest_distances_of_other_pairs_Å": {"Ga–Ga": 3.69, "W–W": 3.92}, "lowest_mixture_of_other_formulas": [{"formula": "Pt3Ga", "space_group": "P4/mbm", "share_of_atoms": 0.667, "formation_energy_eV_per_atom": -0.48, "structure_is_from": "the Materials Project"}, {"formula": "WPt4", "space_group": "I4/m", "share_of_atoms": 0.208, "formation_energy_eV_per_atom": -0.276, "structure_is_by_analogy": true}, {"formula": "WPt2", "space_group": "Immm", "share_of_atoms": 0.125, "formation_energy_eV_per_atom": -0.348, "structure_is_from": "the Materials Project"}], "energy_above_that_mixture_meV_per_atom": 22}, "notes_on_the_results": {"notes": ["Weak moments appear on a coarse mesh of k-points, but not on the finest."]}, "run_times": {"relaxation_and_ground_state": ["The learned potential PET-MAD, first guess at the structure, which DFT may not use (12 atoms): 13 s on 4 vCPUs (AMD EPYC).", "Our DFT code, r²SCAN single point, 8 runs (12 atoms): from 13 s (50 k-points, spin-polarised) to 57 s (243 k-points, spin-polarised, light settings) on 4 vCPUs (Intel Xeon), summing to 4.6 min.", "Our DFT code, r²SCAN single point, 9 runs (spin-polarised): from 17 s (12 atoms, 486 k-points) to 81 s (24 atoms, 324 k-points) on 16 vCPUs (Intel Xeon), summing to 5.7 min.", "Our DFT code, r²SCAN relaxation, 2 runs (12 atoms, 196 k-points, spin-polarised, 4 steps): 16 to 21 s each on 16 vCPUs (Intel Xeon).", "Our DFT code, r²SCAN single point, 4 runs (24 atoms, spin-polarised): from 61 s (128 k-points, light settings) to 8.7 min (324 k-points) on 16 vCPUs (Intel Xeon), summing to 19 min.", "Our DFT code, r²SCAN single point with band energies (12 atoms, 256 k-points, bands at 126 k-points): 11 s on 16 vCPUs (Intel Xeon).", "Our DFT code, r²SCAN single point with density of states (12 atoms, 128 k-points, 1,024-point k-mesh for the density of states): 15 s on 16 vCPUs (Intel Xeon).", "Our DFT code, r²SCAN+SOC single point with density of states (12 atoms, 128 k-points, 1,024-point k-mesh for the density of states): 62 s on 16 vCPUs (Intel Xeon).", "Together these used 7.5 vCPU-hours."]}}